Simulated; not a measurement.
{"formula": "Hf3Al3N", "space_group": "Fd-3m", "property": "dilute substitutional solute", "of": {"solute": "Ba"}, "method": {"name": "r²SCAN supercell, relaxed in a fixed cell and corrected for its strain", "program": "dft", "known_error": "In pure non-magnetic metals, plain r²SCAN missed 22 measured heats of solution by 0.13 eV on average and up to 0.5, 32 changes of volume by 0.6 Å³ and up to 3.8, with transition metals' the worst, and 18 bindings with a vacancy by 0.07 eV and up to 0.2, and all three heats at saturation were 0.3 to 0.7 eV too high; no compound was checked."}, "notes": ["One atom of Ba took the place of one of Hf or Al or N in a supercell of 56 atoms that repeats every 8.6 Å, and the atoms were relaxed in the fixed cell. Each of four unlike sites was calculated.", "An element's sites are numbered in the order in which the structure lists them.", "The values leave out spin–orbit coupling."], "structure": {"origin_choice": 2, "cell": {"a": 12.12}, "sites": [["Hf", "48f", 0.4406, 0.125, 0.125], ["Al", "16c", 0, 0, 0], ["Al", "32e", 0.2105, 0.2105, 0.2105], ["N", "16d", 0.5, 0.5, 0.5]], "relaxed_in": "r²SCAN", "starting_structure": "a calculated one from the Alexandria database"}, "values": {"replaces": "Hf", "heat_of_solution_from_its_element_eV": 4.43, "chemical_potential_of_the_replaced_atom_for_that_heat_from_its_element_eV": -0.44, "heat_of_solution_at_saturation_eV": 4.43, "change_of_volume_Å3_per_solute_atom": 15.8}, "ground_state": {"method": "r²SCAN", "program": "dft", "energy_above_hull_meV_per_atom": 37, "magnetic_order": "none"}, "notes_on_the_results": {"notes": ["Its heat of solution on Hf is 4.43 eV, counted from bcc Ba (space group Im-3m). By these energies the host lies above a mixture of other phases, and so can't grow in equilibrium. The conditions that those would set stand in for its growth, with a chemical potential, counted from the element at 0 K, of −0.44 eV for Hf. The heat would be 5.27 eV on Al2, 5.84 eV on Al1 and 8.11 eV on N. None of the compounds of Ba that were calculated would form first in that growth, so the heat at saturation is the same. The higher the heat at saturation, the less dissolves. The host lies 37 meV per atom above its competing phases of other formulas, and is taken as level with them for the chemical potentials, which is a convention: setting them by the host and some of those phases could move a heat by many times that much.", "With the Ba on Hf, relaxing moves the nearest atoms: 2 N by 0.19 Å outwards. The Ba ends 0.15 Å off the site, and as nearest neighbours has 2 N at 2.50 Å and 2 Al at 2.97 Å. By the cell's stress and the host's bulk modulus, each atom of Ba would swell the crystal by 15.8 Å³, or 99% of a mean atom's volume. For the fixed cell's strain, 0.09 eV has been taken off its energy there. For a large misfit, larger cells changed the heats by up to 0.2 eV in our three tests, and may change them by more. This state has no moments, and no run started with one on the solute.", "On Al2 the Ba would change the volume by +12.6 Å³, and has 6 Hf at 2.79 to 3.18 Å, 6 Al at 2.95 to 3.22 Å and 3 N at 3.28 Å. On Al1 it would change the volume by +17.7 Å³, and has 6 Al at 2.79 to 2.94 Å and 6 Hf at 2.96 to 3.46 Å. On N it would change the volume by +30.2 Å³, ends 0.51 Å off the site, and has 6 Hf at 2.52 to 2.83 Å.", "No site between the atoms was calculated. Each cell was relaxed again after the Ba had been pushed 0.3 Å off its place, so that no symmetry could hold it. That lowered the cell's energy by 0.03 eV for the lone Ba on Al1 and 0.16 eV for the lone Ba on N, and the results above are for those forms. A lower form may still have been missed. Zero-point motion and the entropy of vibrations are left out."]}, "run_times": {"this_property": ["Choice of a supercell: 3 s on 16 vCPUs (Intel Xeon).", "r²SCAN single point (28 atoms, 400 k-points): 3.5 min on 4 vCPUs (Intel Xeon Platinum 8175M).", "r²SCAN single point, 8 runs: from 29 s (28 atoms, 400 k-points) to 7.3 min (56 atoms, 200 k-points) on 16 vCPUs, summing to 25 min.", "r²SCAN relaxation in a fixed cell, 14 runs (56 atoms, 25 k-points): from 26 s (4 steps) to 1.8 min (6 steps) on 16 vCPUs (AMD EPYC), summing to 14 min.", "Together these used 11 vCPU-hours.", "Its runs, timed or not, include those on the perfect crystal, but not any shared ones behind its elements' energies and its competing phases."]}}